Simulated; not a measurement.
{"formula": "Ba2CoF6", "space_group": "C2/m", "property": "band gap", "method": {"name": "HSE06, without phonons or spin–orbit coupling", "program": "dft", "known_error": "In our tests on 44 magnetic insulators of 3d metals, HSE06 missed the measured gap, mostly an edge of absorption, by 0.7 eV on average, and was usually too wide."}, "notes": ["Whether the gap is direct is judged in the zone of the magnetic cell, which is twice as large as the crystal's primitive cell and folds its bands.", "Excitations within a partly filled d shell can absorb light far below this gap.", "The remaining notes are on the crystal's structure and ground state.", "r²SCAN+U can choose the wrong magnetic order, or give one to a crystal that really has none.", "With a U, an order of the d orbitals can distort a crystal far more than it really does."], "caution": "The crystal's structure or ground state is in some doubt; see the notes after the results.", "structure": {"cell": {"a": 10.126, "b": 5.67, "c": 6.056, "beta": 126.29}, "sites": [["Ba", "4i", 0.247, 0, 0.7452], ["Co", "2a", 0, 0, 0], ["F", "4i", 0.2405, 0, 0.3086], ["F", "8j", 0.0346, 0.2449, 0.7991]], "relaxed_in": "r²SCAN+U (U = 2.3 eV on Co)", "starting_structure": "a calculated one from the Alexandria database"}, "values": {"band_gap_eV": 5.01, "gap_type": "direct", "least_direct_gap_eV": 5.01, "sizes_of_the_largest_moments_within_atomic_spheres_μB": {"Co": 2.62}}, "ground_state": {"method": "r²SCAN+U", "program": "dft", "energy_above_hull_meV_per_atom": 62, "band_gap_eV": 3.86, "magnetic_order": "antiferromagnetic", "kind_of_order_is_decided_in_this_method": false}, "notes_on_the_results": {"notes": ["The remaining notes are on the crystal's structure and ground state.", "The crystal's relaxation began in space group I4/mmm with 9 atoms in the primitive cell, and didn't keep that symmetry.", "Another structure of this formula, one built by analogy with a form of Ba₂CuF₆, in space group Cmce, lies 61 meV per atom below the crystal.", "Another structure of this formula, one from the Materials Project in space group I4/mmm, lies 55 meV per atom below the crystal.", "The magnetic order is undecided, since the lowest states are too close to rank with confidence.", "The gap depends on the order: in r²SCAN+U and on the same k-points, another state, with a net moment of 3.0 μB per formula unit, has a gap that is 0.07 eV narrower."]}, "run_times": {"this_property": ["HSE06 single point with band energies (18 atoms, 24 k-points, bands at 4 k-points, spin-polarised): 23 s on 16 vCPUs (AMD EPYC)."]}}